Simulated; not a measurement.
{"what": "the N 1s XPS line, atom by atom", "series": ["the N 1s line in this stack, by the atom's bonds and depth, with typical atoms of the commonest and the most unlike bondings"], "stack": "nitrided SiO₂ on Si(001)", "model": "The clean cell has 262 atoms and is 12.2 × 12.2 Å in the plane. It repeats 18 Å of Si and 12 Å of amorphous SiO₂, with no vacuum. In the plane the Si has r²SCAN's lattice constant (a = 5.444 Å). The film is one small, fully bonded network of about 2.3 g/cm³, which stands in for the glass. It has six N atoms near interface 1 and three near interface 2, but its band edges and permittivity are taken as the pure oxide's. The channel's atoms with one, two and three bonds to O or N number 4, 4 and 2 at interface 1, and 4, 6 and 1 at interface 2. The cell is one of 48 networks that were annealed by switching bonds under a model of springs, with five H atoms on chosen sorts of site. The learned potential PET-MAD relaxed the lowest, and r²SCAN chose among eight for a low energy, a clean gap, a small field in the channel and a usual density. The cell was aged until 47 anneals and pushes with PET-MAD proposed nothing that r²SCAN put 0.01 eV lower. r²SCAN then relaxed its atoms and its period. A real interface has many local structures, and this is only one.", "method": "XPS binding energies by ΔSCF in VASP 6.6.1, with plane waves to 420 eV and PAW potentials, in the screened hybrid HSE06, the meta-GGA r²SCAN and the GGA PBEsol, each self-consistent. A binding energy is the total energy with one core electron taken from one atom, less the ground state's, with the atoms held. The valence electrons relax about the hole. The hole is spherical and has no spin, and the other core electrons are frozen, so there are no multiplets, spin–orbit splittings, satellites or widths. The structures were relaxed beforehand in our DFT code's HSE06. The runs have the one k-point (¼, ¼, ¼). The electron leaves the cell, and the hole's periodic images are removed by this study's own solution of Komsa and Pasquarello's model, with the layers' calculated optical permittivities. That leaves a lone hole at its nearest interface, with the thick layer on each side going on for ever, and with any layer of under 8.5 Å between them as it is. No layer has free carriers. The PAW files are H, N, O and Si_GW. VASP's warning from BRMIX comes once, as a charged cell's run starts from neutral atoms' densities, and is harmless there. Where mixing didn't settle, a run went on by direct minimisation, and any error from FEXCP is that first try's.", "known_errors": "Against measurements, this study's HSE06 values (r²SCAN's at metals) were off on average by 0.32 eV (28.4%) in 55 shifts of atoms at interfaces or defects (with the right sign in 50 of the 51 of 0.3 eV or more), 0.33 eV (12.1%) in 16 shifts between layers (with the right sign in 16 of the 16 of 0.3 eV or more) and 0.42 eV (42% of a typical shift of 1 eV) in 38 lines counted from another element's or from a metal's Fermi level. Our marks are 25% with nine right signs in ten for each of the first two groups, and 0.5 eV for the third. By those, the first misses. Without GeO₂'s values, whose miss led us to change Ge's PAW file, the first group was 0.29 eV (26.6%) off, and the first misses. 49 more measured values have no calculated one. A measured peak's assignment to a bonding is itself often inferred, and some were measured on another shell, as Ga's and Ge's 3d. As a test of the frozen core, HSE06's shifts between gas molecules were set against all-electron ΔSCF in PySCF: N 1s was, on average over 5 shifts, 0.07 eV (2%) off. In r²SCAN, a cell of twice the area moved six shifts in three clean stacks by up to 0.04 eV (4% of a shift of 1 eV), and a 4 × 4 mesh of k-points by up to 0.01. A shift between two layers includes this model's interface dipole. Its error can only be judged from the band offsets, which have the functional's own error too.", "conventions": "Each binding energy is calculated as a difference from the same line in a gas, and put on an absolute scale by the measured N 1s at 405.56 eV in NH₃ (as given in Huang, J. Chem. Theory Comput., 20, 7990, 2024). A shift uses no measured value. The valence edge of Si is its bulk's, at the layer's middle in the clean stack, in each functional's own bands, and a crystal's includes spin–orbit coupling. Its distance from this cell's last filled level is our DFT code's, with r²SCAN's for PBEsol. A measurement from the Fermi level is higher by that level's height over the edge. An IAO charge is an atom's charge in our DFT code's intrinsic atomic orbitals, in HSE06, without the hole. Atoms keep their numbers in the clean stack. A depth counts from the plane that divides two layers, which an interface's own atoms can lie on either side of. Both interfaces are Si(001) under nitrided SiO₂.", "atoms_with_a_hole": [{"atom": "N138", "place": "0.4 Å into the amorphous SiO₂ from interface 1", "bonds_angstrom": {"Si162": 1.717, "Si157": 1.718, "Si127": 1.803}, "bond_angles_degrees": [107, 121, 121], "iao_charge": -1.09, "N 1s binding energy from the valence edge of Si, eV": {"HSE06": 397.44, "r²SCAN": 397.66, "PBEsol": 397.93}}, {"atom": "N145", "place": "1.9 Å into the amorphous SiO₂ from interface 2", "bonds_angstrom": {"H146": 1.011, "Si167": 1.703, "Si170": 1.707}, "bond_angles_degrees": [115, 115, 130], "iao_charge": -1.08, "N 1s binding energy from the valence edge of Si, eV": {"HSE06": 397.77, "r²SCAN": 398.03, "PBEsol": 398.25}}], "median minutes for one hole on 32 CPUs, with each functional starting from the last one's orbitals": {"PBEsol": 3.4, "r²SCAN": 4.5, "HSE06": 18.5}, "run_times": ["single points of the ground state in VASP, in PBEsol, then r²SCAN, then HSE06 (262 atoms): 2,719 s on 32 vCPUs (AMD EPYC).", "single points with a core hole in VASP, in PBEsol, then r²SCAN, then HSE06, 2 runs (262 atoms): 1,390 to 1,784 s each on 32 vCPUs (AMD EPYC)."]}